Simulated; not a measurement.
{"formula": "Hf6ZnBi2", "space_group": "P-62m", "property": "relaxed structure and formation energy", "method": {"name": "r²SCAN", "program": "dft", "known_error": "On compounds other than oxides and halides in our tests, it missed measured formation enthalpies by 0.06 eV per atom and volumes by 1.6% on average. Its competing phases and elements may have used any of our builds. Put on one zero, their energies agreed within 0.13 meV per atom in nine of ten, but about one magnetic run in fifty ended in another state."}, "notes": ["A learned potential took the relaxation's first steps, and DFT finished it. No distortion of lower symmetry was looked for, except any that an order of spins or orbitals brings, so the crystal may be unstable against one.", "The values with spin–orbit coupling rest on a further run, with no atom moved. All the others leave it out. In our tests on four compounds of Pb, formation energies lay 0.12 eV per atom below measured enthalpies on average without the coupling, and 0.03 below with it.", "The hull is built from a list of measured and predicted phases of these elements, in the same method. Most of those were relaxed by a learned potential and then loosely by DFT, which in a few left the potential's cell as it was.", "In our tests the cohesive energies of 22 transition metals missed by 0.4 eV per atom on average, and a compound carries its elements' errors in proportion.", "Without spin–orbit coupling, which lowers free atoms of Tl, Pb, Bi and Po, the cohesive energy is too high.", "The states at the Fermi level are averaged over about 0.1 eV.", "A label such as Hf1 counts that element's sites, in the structure's order.", "The formation energy is relative to hcp Hf, hcp Zn and rhombohedral Bi.", "Our list of phases has no other structure of this formula, so none was compared."], "structure": {"cell": {"a": 7.668, "c": 3.861}, "sites": [["Hf", "3f", 0.3924, 0, 0], ["Hf", "3g", 0.763, 0, 0.5], ["Zn", "1a", 0, 0, 0], ["Bi", "2d", "1/3", "2/3", 0.5]], "relaxed_in": "r²SCAN", "before_relaxation": {"source": "a calculated one from the Open Quantum Materials Database", "space_group": "P-62m", "cell": {"a": 7.709, "c": 3.868}, "sites": [["Hf", "3f", 0.39, 0, 0], ["Hf", "3g", 0.7628, 0, 0.5], ["Zn", "1a", 0, 0, 0], ["Bi", "2d", "1/3", "2/3", 0.5]]}}, "values": {"formation_energy_eV_per_atom": -0.242, "energy_above_hull_meV_per_atom": 0, "cohesive_energy_eV_per_atom": 5.15, "band_gap_eV": 0.0, "states_at_fermi_level_per_eV_per_atom": 0.4, "unenhanced_sommerfeld_coefficient_mJ_per_K2_per_mol_of_atoms": 0.95, "density_g_per_cm3": 13.13, "volume_Å3_per_atom": 21.84, "magnetic_order": "none", "formation_energy_with_spin_orbit_eV_per_atom": -0.222, "band_gap_with_spin_orbit_eV": 0.0, "states_at_fermi_level_with_spin_orbit_per_eV_per_atom": 0.42, "dimensions_of_bonding": 3, "is_polar": false, "nearest_neighbours_Å": {"Hf–Zn": 2.65, "Hf–Bi": 2.99}, "neighbours": {"Hf1": "1 Zn at 3.01 Å, 4 Bi at 3.05 Å and 6 Hf (4 at 3.26 and 2 at 3.44 Å)", "Hf2": "2 Zn at 2.65 Å (93° apart), 2 Bi at 2.99 Å and 8 Hf (2 at 3.15, 4 at 3.26 and 2 at 3.44 Å)", "Zn": "9 Hf (6 at 2.65 and 3 at 3.01 Å) [tricapped trigonal prism]", "Bi": "9 Hf (3 at 2.99 and 6 at 3.05 Å)"}, "shortest_distances_of_other_pairs_Å": {"Zn–Zn": 3.86, "Bi–Bi": 3.86}, "lowest_mixture_of_other_formulas": [{"formula": "Hf2Bi", "space_group": "C2/m", "share_of_atoms": 0.667, "formation_energy_eV_per_atom": -0.212, "structure_is_from": "the Materials Project"}, {"formula": "Hf2Zn", "space_group": "I4/mmm", "share_of_atoms": 0.333, "formation_energy_eV_per_atom": -0.202, "structure_is_from": "the Materials Project"}], "energy_above_that_mixture_meV_per_atom": -33}, "notes_on_the_results": {"notes": ["The relaxed crystal is itself among the listed phases, one from Alexandria.", "No lower state came from starting with parallel or opposed spins."]}, "run_times": {"relaxation_and_ground_state": ["The learned potential PET-MAD, first guess at the structure, which DFT may not use (9 atoms): 11 s on 4 vCPUs (Intel Xeon).", "r²SCAN single point, 10 runs (9 atoms): from 14 s (225 k-points, light settings) to 40 s (225 k-points, spin-polarised, light settings) on 4 vCPUs (AMD EPYC), summing to 3.8 min.", "r²SCAN single point, 4 runs (18 atoms, spin-polarised, light settings): from 18 s (5×5×5 k-mesh) to 59 s (162 k-points) on 16 vCPUs (AMD EPYC), summing to 2.9 min.", "r²SCAN relaxation (9 atoms, 250 k-points, 6 steps): 35 s on 4 vCPUs (AMD EPYC).", "r²SCAN relaxation (9 atoms, 637 k-points, 5 steps): 18 s on 16 vCPUs (AMD EPYC).", "r²SCAN single point with band energies (9 atoms, 250 k-points, bands at 128 k-points): 16 s on 16 vCPUs (AMD EPYC).", "r²SCAN single point with density of states (9 atoms, 128 k-points, 1,024-point k-mesh for the density of states): 25 s on 4 vCPUs (AMD EPYC).", "r²SCAN+SOC single point with density of states (9 atoms, 128 k-points, 1,024-point k-mesh for the density of states): 33 s on 16 vCPUs (AMD EPYC).", "Together these used 85 vCPU-minutes."]}}